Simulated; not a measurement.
{"formula": "WTe2", "space_group": "Pmn2_1", "property": "relaxed structure and ground state", "method": {"name": "r²SCANh", "program": "dft", "in_general": "The crystal is relaxed with density functional theory in a plane-wave PAW code, using r²SCANh, a hybrid of r²SCAN with a tenth of exact exchange, with spin. DFT starts from a learned potential's guess (PET-MAD or PET-OMat) where that lies near the starting structure, and from the starting structure too where the guess goes far. A few collinear magnetic orders are tried wherever a moment survives, and the relaxation keeps the starting symmetry unless such an order lowers it. All this is at 0 K, for perfectly ordered crystals, without zero-point energy, spin–orbit coupling, a Hubbard U or long-range dispersion forces. Here r²SCAN relaxes each crystal first and searches its magnetic orders. r²SCANh then relaxes it again on a coarser k-mesh, and its energy is corrected to the usual mesh by the change that r²SCAN shows between the two. That leaves an error of about 2 meV per atom in an insulator, and up to 20 in a metal. Where both functionals give a crystal no moments and a gap of over 0.15 eV, and r²SCAN shows that the coarser mesh displaces its structure, that is corrected in the same way."}, "values": {"volume_Å3_per_atom": 27.77, "density_g_per_cm3": 8.75, "formation_energy_eV_per_atom": -0.138, "band_gap_eV": 0.0, "magnetic_order": "none"}, "structure": {"cell": {"a": 3.499, "b": 6.294, "c": 15.13}, "sites": [["W", "2a", 0, 0.0703, 0], ["W", "2a", 0, 0.5731, 0.4871], ["Te", "2a", 0, 0.1783, 0.3972], ["Te", "2a", 0, 0.3307, 0.8573], ["Te", "2a", 0, 0.6755, 0.0899], ["Te", "2a", 0, 0.8334, 0.6298]], "relaxed_in": "r²SCANh", "starting_structure": "a calculated one from the Materials Project", "before_relaxation": {"space_group": "Pmn2_1", "cell": {"a": 3.519, "b": 6.302, "c": 15.006}, "sites": [["W", "2a", 0, 0.044, 0], ["W", "2a", 0, 0.6004, 0.4856], ["Te", "2a", 0, 0.2042, 0.3955], ["Te", "2a", 0, 0.3027, 0.8545], ["Te", "2a", 0, 0.648, 0.0901], ["Te", "2a", 0, 0.8577, 0.6312]]}}, "notes_on_the_results": {"notes": ["Relaxed WTe₂: space group Pmn2_1, which is within 0.1 Å of space group Pnma, 12 atoms in the primitive cell, 27.77 Å³ per atom, 8.75 g/cm³", "Neighbours: W1 has 6 Te at 2.70 to 2.83 Å and 4 W (2 at 2.85 and 2 at 3.50 Å) [WTe₆ octahedron, angles 77 to 116°]. W2 has 6 Te at 2.70 to 2.83 Å and 4 W (2 at 2.85 and 2 at 3.50 Å) [WTe₆ octahedron, angles 77 to 116°]. Te1 has 3 W (2 at 2.82 and 1 at 2.83 Å). Te2 has 3 W (2 at 2.70 and 1 at 2.71 Å). Te3 has 3 W (2 at 2.82 and 1 at 2.83 Å). Te4 has 3 W (2 at 2.70 and 1 at 2.71 Å).", "The strongest bonds, judged by their lengths, form layers, and the shortest contact between those is Te–Te at 4.41 Å.", "Formation energy: −0.138 eV per atom, from bcc W (space group Im-3m) and trigonal Te (space group P3_121).", "Magnetism: no moments. No lower state with moments came from a search in r²SCAN, or from a start with high spins in r²SCANh. r²SCANh wasn't started with opposed spins, with which it often opens a gap in a salt whose d levels are partly filled. So such a state may lie lower.", "r²SCAN had relaxed the crystal to 27.86 Å³ per atom.", "Band gap (r²SCANh): none, as the valence and conduction bands overlap, by at least 0.12 eV."]}, "run_times": {"this_calculation": ["r²SCAN single point, 5 runs (12 atoms): from 12 s (32 k-points) to 35 s (100 k-points, spin-polarised, light settings) on 4 vCPUs (AMD EPYC), summing to 2.0 min.", "r²SCAN single point (12 atoms, 294 k-points): 26 s on 16 vCPUs (Intel Xeon).", "r²SCAN relaxation, 3 runs (12 atoms): from 9 s (120 k-points, 2 steps) to 29 s (120 k-points, 9 steps) on 16 vCPUs (AMD EPYC), summing to 66 s.", "r²SCAN+U single point, 4 runs (12 atoms): from 9 s (36 k-points, light settings) to 25 s (120 k-points) on 4 vCPUs (AMD EPYC), summing to 73 s.", "r²SCAN+U single point (12 atoms, 294 k-points): 23 s on 16 vCPUs (Intel Xeon).", "r²SCANh single point, 3 runs (12 atoms): from 51 s (64 k-points) to 2.1 min (32 k-points, spin-polarised) on 16 vCPUs, summing to 3.9 min.", "r²SCANh single point, 3 runs (12 atoms): from 2.4 min (32 k-points) to 6.4 min (32 k-points, spin-polarised) on 16 vCPUs, summing to 13 min.", "PBEsol+U single point (12 atoms, 8 k-points, spin-polarised): 7 s on 4 vCPUs (AMD EPYC).", "r²SCANh relaxation (12 atoms, 32 k-points, 8 steps): 2.2 min on 16 vCPUs (AMD EPYC).", "r²SCAN single point with band energies, 2 runs (12 atoms, 140 k-points): 41 s (bands at 156 k-points) and 3.0 min (bands at 423 k-points) on 16 vCPUs.", "r²SCAN single point with band energies, 2 runs (12 atoms, 140 k-points, bands at 17 k-points): 28 to 37 s each on 4 vCPUs (AMD EPYC).", "r²SCANh single point with band energies (12 atoms, 64 k-points, bands at 2 k-points): 1.8 min on 16 vCPUs (Intel Xeon).", "Together these used 7.3 vCPU-hours."]}}